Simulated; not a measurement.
{"formula": "Ca4IrGa", "space_group": "C2/c", "property": "plasma frequency and Fermi velocity", "method": {"name": "r²SCAN", "program": "The DFT code and BoltzTraP2 26.3.1", "known_error": "In our tests on 28 metals, its plasma frequencies missed the measured ones by 13% in the median and were mostly too high, most of all in the magnets Fe and FeSn, at 1.7 and 2.6 times the measured."}, "notes": ["BoltzTraP2 interpolated the bands from 1433 irreducible k-points. The sums over the Fermi surface are at 300 K, without spin–orbit coupling. The plasma frequency is Drude's, unscreened. All electrons are taken to have one mean free path λ, which isn't calculated. Correlations that make electrons heavier are left out."], "values": {"plasma_frequency_eV": 2.13, "rms_fermi_velocity_1e5_m_per_s": 3.71, "resistivity_times_mean_free_path_1e-16_ohm_m2": 43.2, "lowest_plasma_frequency_eV": 1.95, "highest_plasma_frequency_eV": 2.41, "resistivity_times_mean_free_path_along_best_axis_1e-16_ohm_m2": 35.0, "resistivity_times_mean_free_path_along_worst_axis_1e-16_ohm_m2": 49.4}, "structure": {"cell": {"a": 9.097, "b": 13.551, "c": 6.167, "beta": 116.58}, "sites": [["Ca", "8f", 0.1175, 0.1703, 0.0758], ["Ca", "8f", 0.2108, 0.4349, 0.3094], ["Ir", "4e", 0, 0.002, 0.25], ["Ga", "4e", 0, 0.6347, 0.25]], "relaxed_in": "r²SCAN", "starting_structure": "a calculated one from the Alexandria database"}, "ground_state": {"method": "r²SCAN", "program": "dft", "energy_above_hull_meV_per_atom": 26, "magnetic_order": "none"}, "notes_on_the_results": {"notes": ["The plasma frequency is 2.41 eV at 2° from c, 2.01 along b and 1.95 at 2° from the normal to the bc plane, with a root mean square of 2.13. On their own k-mesh, these sums have 0.36 states per eV and atom at the Fermi level.", "The resistivity times λ is 35.0 × 10⁻¹⁶ Ω m² at 2° from c, 48.6 along b and 49.4 at 2° from the normal to the bc plane, with a harmonic mean of 43.2."]}, "run_times": {"this_property": ["r²SCAN single point with band energies, 7 runs (12 atoms, 175 k-points): from 16 s (bands at 74 k-points) to 59 s (bands at 1,433 k-points) on 16 vCPUs (AMD EPYC), summing to 3.5 min.", "BoltzTraP2, band interpolation and Boltzmann transport, 4 runs (12 atoms, 7 bands): from 2 s (191 irreducible k-points) to 8 s (1,433 irreducible k-points) on 4 vCPUs (Intel Xeon), summing to 16 s.", "Together these used 58 vCPU-minutes."]}}